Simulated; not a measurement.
{"material": "amorphous SiO₂/largely crystalline HfO₂ with an oxide layer of 75% Ta and 25% Lu", "family": "dipole layers between amorphous silica and largely crystalline hafnia", "design": {"dopant": "Lu", "codopant": "Ta", "share": 75}, "added_cations_1e14_per_cm2": {"Lu": 1.81, "Ta": 5.44}, "method": "Learned potentials made this structure. NEP89 quenched the two films, and PET-MAD relaxed them, and then, with every mass set to 25 u, melted the middle of the stack at 5000 K, held it at 3200 K for 4.5 ps, cooled it to 1400 K in 9 ps and then to 100 K, and relaxed it. r²SCAN at 500 eV (PAW, Γ point, dipole correction) then relaxed it for up to 12 steps, towards 0.12 eV/Å. Atoms tagged 0 stayed where the potentials put them, and those tagged 2 moved as one body. The undoped stacks' and crystalline oxides' values were calculated beforehand in the DFT code, with the same PAW files. A threshold shift is the vacuum step of a blank, which is the same stack with a layer of HfO₂, less this stack's.", "check_against_measurements": "This method missed its check: for six elements, differences between mean shifts were 0.32 V off, where 0.25 was allowed and predicting no change gives 0.44. That supports a large change's direction, and not its size. The other quantities are unchecked. No measured shift was compared for Lu.", "limits": "There is no silicon channel, gate metal or fixed charge, and the layer was put at the interface by hand. The potentials have no explicit long-range electrostatics. PET-MAD's energies favour large dipoles more than r²SCAN's do, so it probably exaggerates differences between layers. The slab's free faces can set its gap. The melt's height is fixed by an assumed volume for each oxide, which the added thickness mostly repeats.", "note": "This is one small glass. Its step scatters from glass to glass by 0.6 to 1.2 V, depending on the layer, so only the mean of many is a prediction. A state's shares are as the DFT code divides it among the atoms, and another division would give other shares.", "zero_of_the_shifts": "The blank only adds HfO₂ to HfO₂, which should shift nothing, yet its vacuum step lies 0.26 ± 0.05 V from that of the stack with no layer, for an unknown cause. So the zero of these shifts is unsure by about that much, and those from the blank were mostly more negative than the measured ones.", "threshold_shift_of_all_cells_V": {"mean": 0.035, "standard_error": 0.078, "cells": 127, "mean_from_the_stack_with_no_layer": 0.296}, "r2SCAN": {"vacuum_step_hafnia_less_silica_eV": -1.384, "slab_gap_eV": 3.846, "highest_filled_state_shares": {"O": 0.93, "Si": 0.0, "Hf": 0.02, "Lu": 0.04, "Ta": 0.01}, "lowest_empty_state_shares": {"O": 0.38, "Si": 0.0, "Hf": 0.11, "Lu": 0.01, "Ta": 0.5}, "threshold_shift_V": -0.16, "largest_force_left_eV_per_angstrom": 0.113, "dopants": {"Lu": {"effective_coordination_number": 6.21, "oxygen_bond_angstrom": 2.262, "share_of_its_oxygens_on_Si": 0.25, "share_of_its_oxygens_on_Hf": 0.67}, "Ta": {"effective_coordination_number": 4.73, "oxygen_bond_angstrom": 1.925, "share_of_its_oxygens_on_Si": 0.3, "share_of_its_oxygens_on_Hf": 0.56}}, "Si_O_Si_bridges": 40, "oxygens_on_one_Si": 17, "O_O_bonds": 0}, "structure_from_the_learned_potentials": {"cell_angstrom": [10.5, 10.5, 30.0], "elements": "O Si Si Si O O O Si O O O O O O O Si O O Si Si O O Si O O Si O O Si O Si O Si O Si O O O Si O O O O O Si Si O O O Si O O O O Si O O Si O O O O O Si O Si O Si Si Si O O O O O Hf O Hf O O Hf Hf Hf Hf Hf O O O Hf O O O O Hf O Hf O O O O O O O O O O O O O Hf O Hf Hf O Hf Hf O O O O Hf Hf O O O Hf O O Hf O Hf Hf Hf O O O Hf O O O O Hf O O O Lu O O Ta Ta O O O Lu O Ta O O O O O Ta O Ta O Ta O O O O", "tags": "11101010011010101100010010001110100001111110111101101010100001010011101011112111111121212122222122121222122212212221111121112221112222112212212111111111111111111111111111", "positions_angstrom": [[10.142, 0.122, 12.516], [7.082, 9.855, 10.487], [3.052, 8.633, 10.921], [6.634, 8.382, 7.673], [5.217, 5.948, 16.685], [3.826, 2.789, 8.988], [8.586, 10.402, 10.443], [9.465, 2.589, 8.441], [0.504, 2.255, 7.977], [8.175, 6.462, 17.007], [2.067, 7.993, 9.807], [0.215, 10.23, 7.935], [6.694, 8.858, 11.727], [9.564, 5.928, 6.254], [6.083, 0.644, 10.666], [0.152, 10.073, 6.299], [10.171, 3.912, 11.867], [7.519, 4.068, 11.287], [8.408, 1.641, 6.004], [4.251, 2.934, 7.448], [5.741, 6.997, 7.675], [4.304, 7.669, 11.207], [5.97, 5.375, 7.596], [7.142, 5.053, 6.532], [6.558, 6.413, 10.991], [5.689, 0.572, 6.266], [8.088, 7.968, 7.13], [10.138, 7.206, 8.564], [8.826, 3.148, 11.414], [0.049, 6.855, 15.574], [6.322, 4.88, 10.615], [8.391, 1.663, 7.639], [3.642, 3.35, 10.543], [6.766, 9.087, 9.115], [2.854, 0.858, 6.312], [1.548, 0.157, 5.64], [4.211, 0.313, 5.596], [2.217, 4.018, 10.966], [0.511, 7.45, 9.929], [6.777, 4.77, 18.682], [8.171, 6.727, 14.463], [5.578, 6.936, 13.35], [4.829, 4.364, 10.985], [4.683, 4.481, 7.149], [8.977, 7.171, 15.78], [5.781, 7.506, 11.865], [7.542, 0.92, 15.03], [9.205, 2.447, 10.008], [3.076, 2.492, 6.387], [4.824, 6.626, 19.913], [0.58, 6.068, 10.748], [6.43, 4.784, 9.032], [10.321, 8.618, 10.798], [9.149, 4.119, 8.044], [5.394, 4.786, 17.785], [2.651, 0.53, 7.922], [3.675, 10.057, 10.442], [9.586, 7.378, 7.031], [9.504, 0.503, 5.606], [8.792, 3.213, 5.605], [6.974, 1.133, 5.416], [3.858, 2.0, 11.413], [6.045, 9.573, 6.76], [4.602, 0.587, 11.29], [5.433, 1.809, 7.303], [8.686, 4.574, 6.551], [0.822, 0.582, 10.148], [10.124, 10.217, 10.948], [0.992, 4.844, 11.736], [1.196, 0.878, 8.556], [4.648, 0.017, 12.856], [10.424, 8.464, 6.133], [8.295, 10.438, 20.308], [6.834, 1.984, 19.248], [3.219, 2.653, 18.976], [8.338, 6.478, 19.069], [10.208, 1.29, 22.769], [3.294, 4.06, 20.475], [3.577, 7.518, 19.13], [6.615, 9.323, 18.329], [1.17, 2.05, 15.465], [10.307, 4.137, 20.401], [10.182, 9.223, 20.464], [4.85, 1.407, 18.914], [6.708, 5.068, 24.158], [1.671, 5.233, 20.232], [4.96, 9.02, 24.522], [6.334, 7.113, 19.408], [4.96, 7.652, 23.052], [8.755, 8.79, 16.052], [3.204, 3.818, 22.572], [6.708, 6.536, 22.763], [10.212, 3.818, 22.575], [10.208, 5.067, 24.16], [3.206, 1.289, 22.767], [6.354, 6.292, 15.004], [4.955, 3.771, 24.522], [1.461, 9.017, 24.524], [2.047, 6.043, 17.141], [10.207, 6.537, 22.767], [5.106, 10.422, 20.375], [1.46, 3.77, 24.534], [1.457, 0.96, 24.584], [8.458, 0.964, 24.583], [4.905, 5.412, 21.036], [8.455, 6.215, 24.581], [6.715, 3.816, 22.575], [4.959, 0.962, 24.576], [10.236, 2.644, 19.005], [4.959, 2.402, 23.051], [6.716, 9.066, 22.569], [1.578, 1.384, 19.267], [1.458, 7.652, 23.049], [1.457, 6.214, 24.582], [8.459, 7.654, 23.05], [1.23, 6.817, 18.809], [9.953, 2.634, 14.56], [1.694, 8.531, 17.693], [1.489, 2.749, 20.913], [8.156, 2.809, 17.202], [10.208, 10.314, 24.155], [3.202, 9.277, 20.378], [1.376, 7.93, 20.724], [9.897, 8.012, 18.79], [3.21, 6.538, 22.767], [6.711, 10.317, 24.154], [10.21, 9.066, 22.568], [8.563, 2.633, 20.891], [6.849, 3.738, 20.487], [8.444, 7.906, 20.857], [1.458, 2.405, 23.058], [8.46, 2.406, 23.056], [3.207, 10.313, 24.154], [8.463, 3.772, 24.533], [8.522, 0.328, 17.479], [8.419, 5.12, 20.618], [3.207, 5.066, 24.158], [6.712, 1.288, 22.764], [4.99, 2.719, 20.813], [4.96, 6.214, 24.584], [8.462, 9.02, 24.525], [6.67, 9.081, 20.384], [3.208, 9.065, 22.567], [4.873, 7.972, 21.024], [1.565, 10.447, 20.751], [3.52, 7.693, 16.77], [6.636, 4.129, 15.11], [3.238, 0.119, 18.812], [1.605, 5.716, 15.169], [9.196, 1.071, 13.951], [8.387, 2.042, 12.502], [4.238, 5.194, 18.849], [3.317, 9.38, 15.371], [0.064, 9.73, 17.062], [5.775, 0.853, 16.887], [6.785, 2.55, 16.11], [6.056, 8.345, 15.8], [2.324, 8.96, 12.385], [1.291, 1.201, 17.209], [2.333, 1.254, 14.063], [10.369, 0.168, 19.047], [6.988, 9.768, 16.601], [3.107, 6.684, 14.9], [8.69, 1.419, 19.017], [1.334, 5.347, 13.238], [3.054, 10.09, 13.75], [5.28, 3.234, 17.282], [10.494, 0.216, 15.11], [10.133, 5.483, 18.84], [1.848, 3.892, 15.581]]}, "structure_after_r2SCAN": {"cell_angstrom": [10.5, 10.5, 30.0], "elements": "O Si Si Si O O O Si O O O O O O O Si O O Si Si O O Si O O Si O O Si O Si O Si O Si O O O Si O O O O O Si Si O O O Si O O O O Si O O Si O O O O O Si O Si O Si Si Si O O O O O Hf O Hf O O Hf Hf Hf Hf Hf O O O Hf O O O O Hf O Hf O O O O O O O O O O O O O Hf O Hf Hf O Hf Hf O O O O Hf Hf O O O Hf O O Hf O Hf Hf Hf O O O Hf O O O O Hf O O O Lu O O Ta Ta O O O Lu O Ta O O O O O Ta O Ta O Ta O O O O", "tags": "11101010011010101100010010001110100001111110111101101010100001010011101011112111111121212122222122121222122212212221111121112221112222112212212111111111111111111111111111", "positions_angstrom": [[10.306, 0.044, 12.462], [7.17, 9.839, 10.469], [3.159, 8.613, 10.853], [6.634, 8.382, 7.673], [5.582, 5.964, 16.576], [3.826, 2.789, 8.988], [8.685, 10.356, 10.402], [9.465, 2.589, 8.441], [0.504, 2.255, 7.977], [8.546, 6.502, 16.858], [2.168, 7.982, 9.724], [0.215, 10.23, 7.935], [6.811, 8.83, 11.701], [9.564, 5.928, 6.254], [6.206, 0.646, 10.671], [0.152, 10.073, 6.299], [10.203, 3.996, 11.843], [7.526, 3.98, 11.295], [8.408, 1.641, 6.004], [4.251, 2.934, 7.448], [5.741, 6.997, 7.675], [4.402, 7.641, 11.201], [5.97, 5.375, 7.596], [7.142, 5.053, 6.532], [6.654, 6.372, 10.969], [5.689, 0.572, 6.266], [8.088, 7.968, 7.13], [10.138, 7.206, 8.564], [8.9, 3.153, 11.419], [0.406, 6.942, 15.463], [6.362, 4.842, 10.616], [8.391, 1.663, 7.639], [3.696, 3.313, 10.549], [6.766, 9.087, 9.115], [2.854, 0.858, 6.312], [1.548, 0.157, 5.64], [4.211, 0.313, 5.596], [2.255, 3.934, 10.961], [0.61, 7.43, 9.87], [7.189, 4.789, 18.539], [8.514, 6.756, 14.312], [5.794, 6.914, 13.33], [4.865, 4.346, 11.001], [4.683, 4.481, 7.149], [9.323, 7.22, 15.622], [5.894, 7.485, 11.834], [7.847, 0.868, 14.967], [9.256, 2.444, 10.012], [3.076, 2.492, 6.387], [5.242, 6.654, 19.798], [0.727, 6.043, 10.665], [6.43, 4.784, 9.032], [10.429, 8.571, 10.769], [9.149, 4.119, 8.044], [5.794, 4.807, 17.672], [2.651, 0.53, 7.922], [3.824, 10.012, 10.336], [9.586, 7.378, 7.031], [9.504, 0.503, 5.606], [8.792, 3.213, 5.605], [6.974, 1.133, 5.416], [3.955, 1.948, 11.378], [6.045, 9.573, 6.76], [4.703, 0.542, 11.238], [5.433, 1.809, 7.303], [8.686, 4.574, 6.551], [0.893, 0.567, 10.139], [10.219, 10.161, 10.901], [1.078, 4.84, 11.691], [1.196, 0.878, 8.556], [4.724, -0.08, 12.778], [10.424, 8.464, 6.133], [8.711, 10.471, 20.175], [7.249, 2.019, 19.141], [3.621, 2.687, 18.851], [8.754, 6.514, 18.927], [10.631, 1.346, 22.635], [3.698, 4.096, 20.348], [4.003, 7.525, 18.999], [7.09, 9.318, 18.224], [1.505, 2.101, 15.359], [10.704, 4.154, 20.263], [10.596, 9.256, 20.328], [5.258, 1.449, 18.802], [7.131, 5.124, 24.024], [2.07, 5.264, 20.108], [5.382, 9.076, 24.388], [6.756, 7.126, 19.304], [5.382, 7.708, 22.918], [9.103, 8.839, 15.877], [3.626, 3.874, 22.438], [7.131, 6.592, 22.629], [10.634, 3.874, 22.441], [10.63, 5.123, 24.027], [3.629, 1.345, 22.633], [6.716, 6.279, 14.902], [5.378, 3.827, 24.389], [1.883, 9.073, 24.39], [2.417, 6.082, 17.011], [10.63, 6.593, 22.634], [5.535, 10.445, 20.232], [1.883, 3.826, 24.401], [1.88, 1.016, 24.45], [8.881, 1.02, 24.449], [5.303, 5.453, 20.932], [8.877, 6.271, 24.448], [7.138, 3.872, 22.441], [5.382, 1.018, 24.442], [10.632, 2.671, 18.856], [5.381, 2.458, 22.917], [7.138, 9.122, 22.435], [1.993, 1.405, 19.134], [1.88, 7.708, 22.915], [1.88, 6.27, 24.448], [8.881, 7.71, 22.916], [1.625, 6.833, 18.697], [10.234, 2.608, 14.524], [2.118, 8.571, 17.641], [1.891, 2.782, 20.779], [8.519, 2.82, 17.058], [10.631, 10.37, 24.021], [3.613, 9.3, 20.226], [1.792, 7.962, 20.595], [10.296, 8.04, 18.648], [3.632, 6.594, 22.633], [7.133, 10.373, 24.02], [10.633, 9.122, 22.434], [8.992, 2.681, 20.763], [7.265, 3.781, 20.359], [8.872, 7.944, 20.728], [1.88, 2.461, 22.924], [8.883, 2.462, 22.922], [3.63, 10.369, 24.02], [8.886, 3.828, 24.399], [8.939, 0.347, 17.339], [8.827, 5.159, 20.479], [3.63, 5.122, 24.025], [7.134, 1.344, 22.63], [5.399, 2.764, 20.682], [5.382, 6.27, 24.451], [8.884, 9.076, 24.391], [7.092, 9.111, 20.261], [3.63, 9.121, 22.433], [5.282, 8.011, 20.892], [1.983, 10.473, 20.62], [3.894, 7.723, 16.621], [6.984, 4.145, 14.998], [3.66, 0.156, 18.687], [1.926, 5.752, 15.059], [9.498, 1.031, 13.908], [8.602, 2.029, 12.533], [4.651, 5.205, 18.746], [3.49, 9.412, 15.272], [0.473, 9.735, 16.932], [6.156, 0.869, 16.833], [7.132, 2.563, 15.994], [6.383, 8.362, 15.722], [2.394, 8.98, 12.275], [1.681, 1.213, 17.079], [2.648, 1.381, 13.922], [10.782, 0.197, 18.924], [7.36, 9.777, 16.48], [3.416, 6.712, 14.747], [9.091, 1.44, 18.87], [1.499, 5.358, 13.165], [3.104, 10.104, 13.667], [5.661, 3.254, 17.176], [10.939, 0.193, 14.949], [10.533, 5.502, 18.701], [2.186, 3.933, 15.469]]}, "run_times": ["melt and quench of 2 cells with the learned potential PET-MAD, 64 runs (170 atoms): 3,289 to 6,056 s each on 4 vCPUs (AMD EPYC, Intel Xeon).", "r²SCAN relaxation, 127 runs (170 atoms): 133 to 1,243 s each on 16 vCPUs (AMD EPYC, Intel Xeon).", "HSE06 single point, 4 runs (170 atoms): 658 to 1,104 s each on 16 vCPUs (AMD EPYC, Intel Xeon)."]}